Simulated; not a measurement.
{"formula": "BaSr4Cu2N4", "space_group": "P4/ncc", "property": "electric field gradients and quadrupole couplings", "method": {"name": "r²SCAN", "program": "dft", "known_error": "In our tests on 74 crystals, 83 quadrupole couplings of various elements lay typically 10% from the measured ones, and within 25% four times in five, though small ones can be far off."}, "notes": ["The gradients are for atoms at rest. Vzz is the tensor's principal value of largest size. A coupling is the size of eQVzz/h, for the isotope's tabulated quadrupole moment Q (Stone, IAEA, INDC(NDS)-0833, 2021)."], "caution": "The crystal's structure or ground state is in some doubt; see the notes after the results.", "structure": {"origin_choice": 2, "cell": {"a": 8.734, "c": 12.632}, "sites": [["Ba", "4c", 0.25, 0.25, 0.1549], ["Sr", "16g", 0.0798, 0.6318, 0.0931], ["Cu", "8f", 0.0939, 0.9061, 0.25], ["N", "16g", 0.059, 0.6342, 0.8916]], "relaxed_in": "r²SCAN", "starting_structure": "a guess, made by putting other elements into another crystal's structure, and relaxing or resizing it with learned potentials"}, "values": {"sites": {"Ba": {"Vzz_1e21_V_per_m2": 27.9, "asymmetry": 0.0, "isotope": "137Ba", "quadrupole_coupling_size_MHz": 159, "highest_NQR_line_MHz": 79.5}, "Sr": {"Vzz_1e21_V_per_m2": -9.78, "asymmetry": 0.47, "isotope": "87Sr", "quadrupole_coupling_size_MHz": 72.1, "highest_NQR_line_MHz": 11.8}, "Cu": {"Vzz_1e21_V_per_m2": -13.0, "asymmetry": 0.1, "Vzz_axis": "towards a neighbouring N", "isotope": "63Cu", "quadrupole_coupling_size_MHz": 69.1, "highest_NQR_line_MHz": 34.6}, "N": {"Vzz_1e21_V_per_m2": -1.94, "asymmetry": 0.53, "isotope": "14N", "quadrupole_coupling_size_MHz": 0.958, "highest_NQR_line_MHz": 0.847}}}, "ground_state": {"method": "r²SCAN", "program": "dft", "energy_above_hull_meV_per_atom": 7, "magnetic_order": "none"}, "notes_on_the_results": {"notes": ["Among the atoms of Cu, Vzz lies along 4 different directions.", "By Löwdin's projections, Cu's d orbitals hold 9.55 electrons, and dxy + dx²−y² − (dxz + dyz)/2 − dz² is +0.29, with z along the axis of Vzz. These counts move charge from anions to cations, so they compare only between sites with like neighbours, and to about 0.03 electron. A positive imbalance makes Vzz more positive, but uneven p orbitals, which aren't counted, often outweigh it.", "The remaining notes are on the crystal's structure and ground state.", "In r²SCAN, a gap as narrow as this crystal's is often half the real one, or less."]}, "run_times": {"this_property": ["r²SCAN single point with electric field gradients, 2 runs (44 atoms): 27 s (64 k-points) and 35 s (100 k-points) on 16 vCPUs (AMD EPYC).", "r²SCAN single point (44 atoms, 96 k-points): 48 s on 16 vCPUs (AMD EPYC).", "Together these used 29 vCPU-minutes."]}}